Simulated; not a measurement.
{"formula": "Rb4GeSiS6", "space_group": "Cm", "property": "electric field gradients and quadrupole couplings", "method": {"name": "r²SCAN+rVV10", "program": "dft", "known_error": "In our tests on 74 crystals, 83 quadrupole couplings of various elements lay typically 10% from the measured ones, and within 25% four times in five, though small ones can be far off."}, "notes": ["The gradients are for atoms at rest. Vzz is the tensor's principal value of largest size. A coupling is the size of eQVzz/h, for the isotope's tabulated quadrupole moment Q (Stone, IAEA, INDC(NDS)-0833, 2021). A site's number counts its element's sites in the structure's order.", "The remaining notes are on the crystal's structure and ground state.", "The gap in r²SCAN+rVV10 is typically 20 to 30% too narrow, by our tests."], "values": {"sites": {"Rb1": {"Vzz_1e21_V_per_m2": 3.6, "asymmetry": 0.25, "Vzz_axis": "at 43° to its shortest bond (to S)", "isotope": "87Rb", "quadrupole_coupling_size_MHz": 11.6, "highest_NQR_line_MHz": 5.87}, "Rb2": {"Vzz_1e21_V_per_m2": 4.16, "asymmetry": 0.37, "Vzz_axis": "at 46° to its shortest bond (to S)", "isotope": "87Rb", "quadrupole_coupling_size_MHz": 13.4, "highest_NQR_line_MHz": 6.86}, "Rb3": {"Vzz_1e21_V_per_m2": 3.29, "asymmetry": 0.08, "Vzz_axis": "at 40° to its shortest bond (to S)", "isotope": "87Rb", "quadrupole_coupling_size_MHz": 10.6, "highest_NQR_line_MHz": 5.32}, "Rb4": {"Vzz_1e21_V_per_m2": 2.82, "asymmetry": 0.16, "Vzz_axis": "at 65° to its shortest bond (to S)", "isotope": "87Rb", "quadrupole_coupling_size_MHz": 9.09, "highest_NQR_line_MHz": 4.57}, "Ge": {"Vzz_1e21_V_per_m2": -9.41, "asymmetry": 0.72, "isotope": "73Ge", "quadrupole_coupling_size_MHz": 44.6, "highest_NQR_line_MHz": 7.11}, "Si": {"Vzz_1e21_V_per_m2": -3.61, "asymmetry": 0.8}, "S1": {"Vzz_1e21_V_per_m2": 11.5, "asymmetry": 0.21, "isotope": "33S", "quadrupole_coupling_size_MHz": 19.2, "highest_NQR_line_MHz": 9.68}, "S2": {"Vzz_1e21_V_per_m2": 11.8, "asymmetry": 0.16, "isotope": "33S", "quadrupole_coupling_size_MHz": 19.8, "highest_NQR_line_MHz": 9.96}, "S3": {"Vzz_1e21_V_per_m2": 17.1, "asymmetry": 0.12, "isotope": "33S", "quadrupole_coupling_size_MHz": 28.8, "highest_NQR_line_MHz": 14.4}, "S4": {"Vzz_1e21_V_per_m2": 16.5, "asymmetry": 0.16, "isotope": "33S", "quadrupole_coupling_size_MHz": 27.7, "highest_NQR_line_MHz": 13.9}, "S5": {"Vzz_1e21_V_per_m2": -13.0, "asymmetry": 0.61, "isotope": "33S", "quadrupole_coupling_size_MHz": 21.9, "highest_NQR_line_MHz": 11.6}}}, "structure": {"cell": {"a": 13.233, "b": 6.842, "c": 9.531, "beta": 124.89}, "sites": [["Rb", "2a", 0, 0, 0], ["Rb", "2a", 0.163, 0, 0.724], ["Rb", "2a", 0.3842, 0, 0.5462], ["Rb", "2a", 0.7752, 0, 0.1757], ["Ge", "2a", 0.6974, 0, 0.5452], ["Si", "2a", 0.4621, 0, 0.18], ["S", "2a", 0.2893, 0, 0.1367], ["S", "2a", 0.4677, 0, 0.9668], ["S", "2a", 0.6912, 0, 0.766], ["S", "2a", 0.8755, 0, 0.5858], ["S", "4b", 0.0746, 0.2593, 0.3556]], "relaxed_in": "r²SCAN+rVV10", "starting_structure": "a calculated one from the Open Quantum Materials Database"}, "ground_state": {"method": "r²SCAN+rVV10", "program": "dft", "energy_above_hull_meV_per_atom": 1, "magnetic_order": "none"}, "notes_on_the_results": {"notes": ["The remaining notes are on the crystal's structure and ground state.", "The crystal's relaxation began in space group P1 with 12 atoms in the primitive cell, and ended within 0.03 Å of the higher symmetry of space group Cm."]}, "run_times": {"this_property": ["r²SCAN+rVV10 single point with electric field gradients (12 atoms, 120 k-points): 34 s on 16 vCPUs (Intel Xeon)."]}}